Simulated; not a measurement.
{"formula": "CaAl2O4", "space_group": "P2_1/m", "property": "barrier to an ion's migration", "of": {"ion": "O", "charge": -2, "mechanism": "vacancy", "path": "the easiest that leads in all three directions"}, "method": {"name": "r²SCAN in a supercell, on paths from nudged elastic bands in the learned potential PET-MAD", "program": "The DFT code, with UPET 0.3.1 and ASE 3.30 for the paths", "known_error": "For doubly charged ions in crystals without moments we have compared only four barriers with measurements, which plain r²SCAN missed by 0.1 to 0.3 eV, three of them too low; the highest of those barriers is about 2.7 eV."}, "notes": ["The barrier is the least energy, above the lowest form of one isolated vacancy, at which the hops that were found join into one network in three directions. The energy to make the vacancy, its binding to other defects, and zero-point motion are left out.", "The supercell has 56 atoms and repeats every 8.1 Å, with the crystal's lattice held. The vacancy is made by removing O²⁻, against a uniform background charge, so no polaron goes with it.", "The potential's own values come from structures that the learned potential PET-MAD relaxed and DFT didn't. The potential was trained on r²SCAN, and has no notion of charge.", "Within one search, any second potential only recalculates the energies, with no atom moved, and its figures aren't given here.", "An element's sites are numbered in the order in which the structure lists them.", "Fixed settings of the search for hops, unless a run says otherwise: BFGS relaxes the defect's forms to 0.015 eV/Å or for 150 steps, whichever comes first. A band starts with 5 to 9 images between its ends, and has springs of 1 eV/Å² and the improved tangent. FIRE moves it to 0.3 eV/Å or for 25 steps, and then, with its top image climbing and looser limits for the others, to 0.04 eV/Å or for 80 steps. A band that passes a resting place is split there. A top image that hasn't settled is then moved on its own, by BFGS. A hop is given up if its ends relax to other places, if over 0.12 eV/Å is left on its top image, or if an atom jumps over 2.2 Å between images. In a larger cell BFGS relaxes each form and saddle to 0.01 eV/Å or for 110 steps, with a saddle kept from moving along its band. Any band still running 120 minutes into the search is stopped, and so is any relaxation at 180 minutes.", "Fixed settings of DFT's correction of a hop: it takes up to 10 quasi-Newton steps, which start from the potential's force constants and move no atom over 0.2 Å. They end once the next is predicted to change the energy by under 0.02 eV, or 0.06 after the last that is allowed, and that change is added. A saddle whose first forces reach 0.15 eV/Å (rms) is also tested by a step off it, if any step is left.", "The remaining notes are on the crystal's structure and ground state.", "The gap in r²SCAN is typically 20 to 30% too narrow, by our tests."], "caution": "Some of these results are doubtful; see the notes after them.", "structure": {"cell": {"a": 5.559, "b": 3.761, "c": 7.052, "beta": 101.4}, "sites": [["Ca", "2e", 0.2313, 0.25, 0.4282], ["Al", "2e", 0.3464, 0.25, 0.8712], ["Al", "2e", 0.8442, 0.25, 0.8877], ["O", "2e", 0.0424, 0.25, 0.6969], ["O", "2e", 0.1433, 0.25, 0.0746], ["O", "2e", 0.5568, 0.25, 0.6934], ["O", "2e", 0.6421, 0.25, 0.0715]], "relaxed_in": "r²SCAN", "starting_structure": "a calculated one from the Materials Project"}, "values": {"barrier_in_all_three_directions_eV": 4.15, "hops_calculated_in_DFT": [{"between": "O4 and O2", "length_Å": 2.55, "saddle_above_the_lowest_form_eV": 1.93}, {"between": "O4 and O1", "length_Å": 2.85, "saddle_above_the_lowest_form_eV": 2.43}, {"between": "O4 and O3", "length_Å": 2.61, "direction": "in the ac plane", "saddle_above_the_lowest_form_eV": 2.63}, {"between": "O4 and O2", "length_Å": 2.78, "direction": "along a", "saddle_above_the_lowest_form_eV": 2.64}, {"between": "O2 and O2", "length_Å": 2.55, "saddle_above_the_lowest_form_eV": 2.7}, {"between": "O4 and O3", "length_Å": 2.87, "saddle_above_the_lowest_form_eV": 2.73}, {"between": "O2 and O1", "length_Å": 2.61, "direction": "in the ac plane", "saddle_above_the_lowest_form_eV": 2.92}, {"between": "O1 and O3", "length_Å": 2.87, "direction": "along a", "saddle_above_the_lowest_form_eV": 2.98}, {"between": "O4 and O2", "length_Å": 2.78, "direction": "along a", "saddle_above_the_lowest_form_eV": 3.08}, {"between": "O1 and O1", "length_Å": 3.31, "saddle_above_the_lowest_form_eV": 4.15}, {"between": "O3 and O3", "length_Å": 3.27, "saddle_above_the_lowest_form_eV": 4.31}, {"between": "O4 and O3", "length_Å": 4.5, "direction": "in the ac plane", "saddle_above_the_lowest_form_eV": 5.52}, {"between": "O4 and O1", "length_Å": 4.53, "direction": "in the ac plane", "saddle_above_the_lowest_form_eV": 6.36}], "energy_above_the_lowest_form_eV": {"O4": 0.0, "O2": 0.92, "O1": 1.12, "O3": 1.2}, "neighbours_of_the_moving_ion": {"at_the_limiting_saddle": "2 Ca at 2.06 Å, 1 more Ca at 2.90 Å and 10 O at 3.06 to 3.50 Å", "nearest_other_atom_there": "Al at 3.13 Å", "nearest_Ca_there_had_they_not_moved": "1.74 to 1.78 Å", "nearest_Ca_when_it_is_on_its_lattice_site": "3 at 2.34 to 2.47 Å"}, "by_the_learned_potential_alone": {"barrier_in_all_three_directions_without_size_correction_eV": null, "energies_along_the_limiting_hop_without_size_correction_eV": [0.11, 0.87, 2.38, 3.82, 4.55, 3.88, 2.18, 0.68, 0.14], "limiting_hop_bows_by_Å": 0.5}}, "ground_state": {"method": "r²SCAN", "program": "dft", "energy_above_hull_meV_per_atom": 0, "magnetic_order": "none"}, "notes_on_the_results": {"notes": ["As the potential relaxes it in this supercell, without DFT, the vacancy is lowest at O2. It is 0.10 eV higher at O3, 0.11 eV higher at O4 and 0.11 eV higher at O1.", "The barrier isn't corrected for the strain between the defect and its periodic copies, which is often worth 0.1 eV. The potential's correction, from a cell of 280 atoms (15.1 Å), wasn't applied, since the potential is too far from r²SCAN here. By a sum over point charges, the charge's interaction with its copies makes the barrier too high by about 1.1 eV divided by the static permittivity, which wasn't calculated.", "On the potential's vacancy and saddle, r²SCAN found forces of 1.47 eV/Å (rms). Relaxing them in r²SCAN moved atoms by up to 0.35 Å. That took 4 steps for the vacancy and 5 steps for the saddle.", "The easiest path, which crosses the crystal along b, takes 1.08 eV, by a calculation that rests partly on structures which only the potential relaxed.", "The potential's own barrier has no value, since the vacancy's forms shift against each other by 1.23 eV between supercells of 56 and 280 atoms. Taken as they stand, its energies give 4.55 eV in this supercell. The potential's own barrier is rough, as any over 3 eV is, since a potential learns few cells that are so squeezed.", "The search follows a limited number of forms and hops, and can miss a lower path. Of 31 candidate hops, 19 were followed to a saddle."]}, "run_times": {"this_property": ["The learned potential PET-MAD, relaxations and nudged elastic bands for a vacancy's hops (55 atoms, at least 19 paths, minima and saddles relaxed again with 279 atoms): 27 min on 16 vCPUs (Intel Xeon).", "The learned potential PET-MAD, finite-difference Hessian to precondition DFT's steps, 17 runs (55 atoms): 29 to 39 s each on 4 vCPUs (Intel Xeon), summing to 9.5 min.", "r²SCAN single point, 96 runs (55 atoms, 1 k-point, charged cell): 8 to 16 s each on 4 vCPUs (AMD EPYC), summing to 20 min.", "Together these used 9.2 vCPU-hours."]}}